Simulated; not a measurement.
{"formula": "CaSnO3", "space_group": "Pnma", "property": "point defect", "of": {"defect": "N on O's site", "site": ["O", "8d", 0.2013, 0.5543, 0.6979]}, "method": {"name": "r²SCAN supercell at one k-point, searched from several starting structures in PBEsol, relaxed in VASP, given its energies by single points in our DFT code, corrected for its size, and set against HSE06's band edges", "program": "VASP 6.6.1 for the supercells' structures, with our DFT code for their energies, our DFT code for the band edges and the permittivity, and pydefect 0.10.1 for the correction", "known_error": "Twenty-four acceptors' levels were 0.26 eV from measured ones on average, and mostly too deep; formation energies were 0.5 eV off for Schottky and Frenkel pairs, nearly all in halides, and a like calculation of neutral oxygen vacancies was 0.8 eV off. All those tests but the oxygen vacancies' had VASP's energies for the supercells, and not our DFT code's. The cells weren't relaxed again in our DFT code, which would usually change the energies only slightly. A capture's relaxation and emission peak are more sensitive to that."}, "notes": ["The remaining notes are on the crystal's structure and ground state.", "The gap in r²SCAN is typically 20 to 30% too narrow, by our tests."], "values": {"host_band_gap_eV": 4.19, "stable_charges": null, "transition_levels": [{"charges": "+3/+2", "above_valence_band_eV": null, "below_conduction_band_eV": null}, {"charges": "+2/+1", "above_valence_band_eV": null, "below_conduction_band_eV": null}, {"charges": "+1/0", "above_valence_band_eV": null, "below_conduction_band_eV": null}, {"charges": "0/-1", "above_valence_band_eV": 2.6, "below_conduction_band_eV": 1.59}], "formation_energy_with_fermi_level_at_valence_band_top_eV": {"+3": null, "+2": 0.2, "+1": null, "0": 3.3, "-1": 5.9}, "formation_energy_with_fermi_level_in_mid_gap_eV": 3.3, "growth_for_these_energies": {"favours_the_defect": "most", "chemical_potentials_from_elements_at_0_K_eV": {"N": -1.03, "O": -2.94}, "in_equilibrium_with": ["N₂ gas at 1000 K and 1 bar", "elemental Sn", "solid Ca₂SnO₄ from the Materials Project"]}, "unpaired_electrons": {"+3": null, "+2": 1, "+1": null, "0": 1, "-1": 0}, "capture_of_a_carrier": {"charge_before": -1, "captures": "hole", "zero_phonon_line_eV": 2.6, "relaxation_energy_eV": 1.01, "mean_phonon_energy_meV": 51, "huang_rhys_factor": 19.7, "classical_barrier_to_nonradiative_capture_eV": 0.62, "emission_peak_if_radiative_eV": 1.59, "emission_width_at_300_K_eV": 0.62}}, "structure": {"cell": {"a": 5.684, "b": 7.894, "c": 5.513}, "sites": [["Ca", "4c", 0.0533, 0.25, 0.4859], ["Sn", "4a", 0, 0, 0], ["O", "4c", 0.4614, 0.25, 0.6036], ["O", "8d", 0.2013, 0.5543, 0.6979]], "relaxed_in": "r²SCAN", "starting_structure": "a measured one from the Crystallography Open Database"}, "ground_state": {"method": "r²SCAN", "program": "our DFT code", "energy_above_hull_meV_per_atom": 0, "magnetic_order": "none"}, "notes_on_the_results": {"notes": ["Charges from +3 to −1 were calculated, in a supercell of 80 atoms whose images lie 11.0 Å apart. There, at one mean-value k-point, away from Γ, VASP relaxed 17 defect structures with PBEsol, and then, with r²SCAN, the best at each charge that the defect held. A relaxation stops, often at its first step in the second functional, once it is predicted to gain under 4 meV more in the first or 8 meV in the second, and that gain is counted. One that runs out of steps may have up to 50 meV left. The size correction (after Kumagai and Oba) uses a static permittivity of 14 to 21 by axis. Of two sites it is on the one that is lowest at a charge of −1, by 0.06 eV in PBEsol. Its other charges were started only there, and on another site its levels may differ.", "Aligned by the mean electrostatic potential, HSE06's valence-band top lies 0.80 eV below r²SCAN's, and its conduction-band bottom 0.11 eV above r²SCAN's, whose gap is 3.27 eV with the supercell's settings. These values leave out spin–orbit coupling, which hardly changes the ground state's gap. Unless it is said below, a deep level stays put while those edges move, so its depth changes by that edge's shift.", "The formation energies and levels are from single points in our DFT code with r²SCAN, at the same k-point, on the structures that VASP relaxed: the perfect cell's and the defect's at charges of +3, +2, +1, 0 and −1. The elements' energies are our DFT code's too, as the chemical potentials are. The structures, the spins, the orbitals that decide which states count and the relaxation that follows a capture are VASP's. So are r²SCAN's own gap and band edges above, and the energy by which the perfect crystal traps a carrier, which therefore compares only roughly with the energies here.", "At a charge of −1, it has 2 Sn at 2.02 Å and 3 Ca at 2.32 to 2.70 Å, where O had 2 Sn at 2.06 Å and 3 Ca at 2.35 to 2.80 Å. At a charge of 0, with one unpaired electron and 78% of the atoms' spin on one N, it has 2 Sn at 2.09 Å and 3 Ca at 2.37 to 2.85 Å, where O had 2 Sn at 2.06 Å and 3 Ca at 2.35 to 2.80 Å. At a charge of +1, with two unpaired electrons and 75% of the atoms' spin on one N, it has 2 Sn at 2.18 Å and 3 Ca at 2.61 to 2.85 Å, where O had 2 Sn at 2.06 Å and 3 Ca at 2.35 to 2.80 Å. At a charge of +2, with one unpaired electron and 65% of the atoms' spin on one N, it has 1 O at 1.40 Å, 2 Sn at 2.16 to 2.19 Å and 1 Ca at 2.73 Å, where O had 2 Sn at 2.06 Å and 3 Ca at 2.35 to 2.80 Å (of which 2 Ca are now 2.87 Å away), and lies 0.5 Å off the site, and one O atom has moved 1.1 Å towards the defect's site. At a charge of +3, with two unpaired electrons and 83% of the atoms' spin on one N and one O, it has 1 O at 1.28 Å, 1 Sn at 2.25 Å and 1 Ca at 2.63 Å, where O had 2 Sn at 2.06 Å and 3 Ca at 2.35 to 2.80 Å (of which 2 Ca are now 3.08 to 3.21 Å away and 1 Sn is now 2.36 Å away), and lies 0.8 Å off the site, and one O atom has moved 0.9 Å towards the defect's site.", "At a charge of −1 the defect can capture a hole from the valence-band top, which frees 2.60 eV. The atoms then move, by 2.1 amu^½ Å in mass-weighted distance, and give 1.01 eV to phonons, so the emission peaks at 1.59 eV. Of that relaxation, 0.38 eV is the correction for the cell's size, mostly for the ions' polarisation beyond it. The motion and its forces are only those within the cell. By the forces that set off that motion, the phonons' mean energy is 51 meV, and so the Huang–Rhys factor is 20. That makes the band 0.54 eV wide at half its height in the cold, and 0.62 eV at 300 K. The two states' parabolas cross 0.62 eV up, which is the classical barrier to capture without light. Any error in HSE06's gap passes into these energies. Stiff modes rule the phonons' mean energy, so the Huang–Rhys factor is a lower bound. The hole is taken from its band's edge, though by this method it first traps itself in this crystal, by 0.58 eV, which would lower the zero-phonon line by as much. In our tests in GaN, this method's emission peaks were 0.15 to 0.9 eV too low.", "N₂ and O₂ are taken as no richer than at 1000 K and 1 bar, and all else is at 0 K. With the Fermi level near enough to the valence-band top its energy is below zero, so it would form until it had pushed the Fermi level back.", "The charge +1 came out stable by no more than this method's error, so it may not be stable at all. Each charge's spin was chosen in PBEsol, at a k-point that splits degenerate levels, so a higher one may be the true one. Only the nearest neighbours are listed, so longer bonds may be left out. HSE06 often makes so wide a gap too narrow, by a few tenths of an eV or, in the widest, by over 2 eV, so levels may lie further from one edge or both than is given, and one just inside the true gap may be missed. The edges' error also passes into the formation energies of charged states, and of those with a shallow or localised carrier.", "With two or more holes, this defect may have a lower structure than the search found, since the atoms around it can then bond or move in more ways than were tried. So the values that this is likeliest to change aren't given, and the others are for the structures that were found."]}, "run_times": {"this_property": ["Our DFT code, r²SCAN single point, 7 runs: from 11 s (20 atoms, 36 k-points) to 72 s (80 atoms, 1 k-point, spin-polarised) on 4 vCPUs, summing to 5.3 min.", "Our DFT code, HSE06 single point with band energies (20 atoms, 24 k-points, bands at 3 k-points): 56 s on 16 vCPUs (AMD EPYC).", "Our DFT code, r²SCAN single point with band energies (20 atoms, 90 k-points, bands at 4 k-points): 15 s on 4 vCPUs (AMD EPYC).", "Our DFT code, r²SCAN DFPT Γ-point phonons, permittivity and Born charges with their ground state (20 atoms, 36 k-points, further k-points of its own for the field's response): 36 s on 16 vCPUs (AMD EPYC).", "pydefect, finite-size charge corrections, 20 runs: 1 to 3 s each on 4 vCPUs (AMD EPYC), summing to 48 s.", "Its runs, timed or not, include those on the perfect crystal, and any on an element, but not those behind its hull of competing phases."]}}